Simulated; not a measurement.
{"material": "amorphous SiO₂/largely crystalline HfO₂ with an oxide layer of 75% P and 25% Pa", "family": "dipole layers between amorphous silica and largely crystalline hafnia", "design": {"dopant": "P", "codopant": "Pa", "share": 25}, "added_cations_1e14_per_cm2": {"P": 5.44, "Pa": 1.81}, "method": "Learned potentials made this structure. NEP89 quenched the two films, and PET-MAD relaxed them, and then, with every mass set to 25 u, melted the middle of the stack at 5000 K, held it at 3200 K for 4.5 ps, cooled it to 1400 K in 9 ps and then to 100 K, and relaxed it. r²SCAN at 500 eV (PAW, Γ point, dipole correction) then relaxed it for up to 12 steps, towards 0.12 eV/Å. Atoms tagged 0 stayed where the potentials put them, and those tagged 2 moved as one body. The undoped stacks' and crystalline oxides' values were calculated beforehand in the DFT code, with the same PAW files. A threshold shift is the vacuum step of a blank, which is the same stack with a layer of HfO₂, less this stack's. In trials with P alone, no chain of bonds joined the silica to the hafnia in 3 of 16 cells. The shift of such a cell is that of two separate faces with the oxide between them, and not of a bonded gate stack.", "check_against_measurements": "This method missed its check: for six elements, differences between mean shifts were 0.32 V off, where 0.25 was allowed and predicting no change gives 0.44. That supports a large change's direction, and not its size. The other quantities are unchecked. No measured shift was compared for P. No measured shift was compared for Pa.", "limits": "There is no silicon channel, gate metal or fixed charge, and the layer was put at the interface by hand. The potentials have no explicit long-range electrostatics. PET-MAD's energies favour large dipoles more than r²SCAN's do, so it probably exaggerates differences between layers. The slab's free faces can set its gap. The melt's height is fixed by an assumed volume for each oxide, which the added thickness mostly repeats.", "note": "This is one small glass. Its step scatters from glass to glass by 0.6 to 1.2 V, depending on the layer, so only the mean of many is a prediction. A state's shares are as the DFT code divides it among the atoms, and another division would give other shares.", "zero_of_the_shifts": "The blank only adds HfO₂ to HfO₂, which should shift nothing, yet its vacuum step lies 0.26 ± 0.05 V from that of the stack with no layer, for an unknown cause. So the zero of these shifts is unsure by about that much, and those from the blank were mostly more negative than the measured ones.", "threshold_shift_of_all_cells_V": {"mean": -0.594, "standard_error": 0.094, "cells": 126, "mean_from_the_stack_with_no_layer": -0.326}, "r2SCAN": {"vacuum_step_hafnia_less_silica_eV": -2.174, "slab_gap_eV": 2.735, "highest_filled_state_shares": {"Si": 0.0, "O": 0.95, "Hf": 0.0, "P": 0.04, "Pa": 0.02}, "lowest_empty_state_shares": {"Si": 0.0, "O": 0.08, "Hf": 0.0, "P": 0.0, "Pa": 0.92}, "threshold_shift_V": 0.647, "largest_force_left_eV_per_angstrom": 0.093, "dopants": {"P": {"effective_coordination_number": 3.89, "oxygen_bond_angstrom": 1.531, "share_of_its_oxygens_on_Si": 0.05, "share_of_its_oxygens_on_Hf": 0.55}, "Pa": {"effective_coordination_number": 5.6, "oxygen_bond_angstrom": 2.163, "share_of_its_oxygens_on_Si": 0.42, "share_of_its_oxygens_on_Hf": 0.08}}, "Si_O_Si_bridges": 45, "oxygens_on_one_Si": 6, "O_O_bonds": 0}, "structure_from_the_learned_potentials": {"cell_angstrom": [10.5, 10.5, 30.0], "elements": "Si Si O O Si O Si O Si Si O O O O O O Si O O Si O O Si O O O O O Si O O O O Si O O Si Si O O Si O Si Si O O Si Si O O O O O O Si O O O O O O O Si O O Si O Si Si O O Si O O O Hf Hf O Hf Hf O Hf Hf O O O O O O Hf O O O O O O O O O Hf Hf O O O Hf Hf O O O Hf O O O O Hf O Hf O O Hf Hf O Hf Hf Hf Hf O O O O O Hf O Hf O O O O O Hf O O O Hf O P P Pa O P O Pa O O P O O O O O O O O O P O P O O O O O", "tags": "1010111100011110001000011011000000011001111000111010100111000110000100011122122211121221221112212221211211121222212111221211212111222211212111221111111111111111111111111111", "positions_angstrom": [[0.603, 4.119, 11.752], [3.743, 7.962, 6.079], [9.714, 8.082, 12.598], [6.683, 7.696, 7.974], [9.341, 6.698, 11.816], [1.238, 7.905, 9.372], [6.18, 9.696, 12.122], [2.715, 5.632, 9.107], [7.82, 4.75, 7.132], [2.595, 2.684, 7.408], [5.491, 1.182, 6.245], [4.009, 1.067, 10.283], [7.214, 7.582, 17.104], [2.738, 10.021, 11.99], [5.981, 10.018, 10.516], [7.615, 5.301, 8.65], [2.109, 6.927, 8.388], [10.08, 1.79, 8.244], [6.092, 6.721, 10.362], [6.416, 6.373, 8.858], [4.412, 10.348, 8.207], [3.906, 3.559, 7.727], [4.159, 0.345, 6.671], [9.053, 6.038, 16.383], [5.914, 8.14, 12.464], [9.396, 4.462, 6.968], [5.564, 3.628, 18.681], [6.597, 3.14, 14.906], [6.806, 7.455, 6.362], [1.114, 6.364, 7.256], [6.284, 1.548, 8.741], [2.072, 2.208, 8.844], [2.573, 7.153, 5.226], [4.028, 4.717, 8.848], [5.128, 5.672, 8.195], [0.143, 3.226, 10.433], [10.122, 8.218, 9.507], [6.64, 1.864, 7.176], [7.368, 5.939, 6.106], [2.115, 4.684, 11.652], [2.584, 0.797, 11.002], [10.246, 5.424, 12.093], [9.349, 9.608, 12.094], [9.496, 8.738, 6.434], [3.752, 9.564, 5.778], [1.523, 3.654, 6.735], [3.456, 10.178, 13.455], [0.611, 1.979, 9.492], [4.258, 3.998, 10.324], [0.493, 5.216, 5.039], [7.863, 6.305, 12.26], [6.892, 3.44, 6.899], [2.486, 2.243, 11.702], [9.544, 8.254, 7.995], [1.056, 6.641, 5.664], [9.417, 6.949, 10.214], [9.666, 9.48, 10.456], [1.104, 0.645, 10.311], [3.296, 7.754, 7.643], [2.926, 1.389, 6.517], [8.011, 1.134, 6.778], [10.205, 0.198, 12.937], [3.354, 3.634, 11.66], [10.473, 7.84, 5.481], [5.292, 7.533, 5.746], [9.605, 1.288, 6.75], [10.063, 10.273, 6.369], [5.24, 0.484, 9.448], [0.107, 3.94, 6.031], [7.954, 8.522, 5.892], [10.096, 2.412, 5.642], [6.345, 6.683, 11.952], [0.897, 5.752, 21.286], [1.797, 0.208, 19.689], [2.006, 3.965, 23.144], [8.726, 0.464, 24.526], [8.239, 8.717, 18.398], [4.724, 7.47, 22.951], [3.479, 0.466, 24.536], [6.14, 2.216, 23.426], [9.867, 10.286, 18.402], [1.759, 8.622, 19.619], [1.741, 4.023, 20.579], [9.977, 3.969, 22.94], [6.835, 5.159, 17.26], [9.976, 0.467, 22.944], [4.775, 2.22, 24.902], [6.173, 9.335, 21.361], [4.725, 0.47, 22.948], [0.893, 5.716, 23.426], [1.881, 3.052, 18.673], [5.05, 10.426, 13.082], [6.494, 2.573, 21.265], [9.974, 7.468, 22.941], [2.005, 7.468, 23.146], [1.415, 9.099, 17.568], [10.023, 2.219, 24.9], [7.583, 9.217, 24.95], [7.583, 5.712, 24.955], [6.732, 0.567, 20.46], [6.14, 9.216, 23.428], [3.444, 2.781, 21.086], [3.487, 8.743, 20.606], [2.333, 2.217, 24.961], [9.637, 7.102, 20.905], [0.019, 1.536, 19.644], [5.761, 5.724, 21.315], [2.334, 9.217, 24.96], [8.719, 1.479, 20.486], [3.478, 7.467, 24.538], [7.255, 0.466, 23.134], [4.725, 3.974, 22.95], [2.005, 0.467, 23.148], [5.17, 7.086, 18.909], [0.892, 2.216, 23.43], [4.823, 0.832, 20.015], [0.41, 6.786, 17.129], [7.135, 10.256, 18.769], [10.024, 9.213, 24.9], [8.729, 7.463, 24.527], [8.552, 3.659, 21.125], [7.582, 2.214, 24.949], [3.192, 0.774, 21.028], [5.248, 7.661, 20.75], [0.892, 9.216, 23.429], [3.837, 6.044, 17.954], [7.255, 3.967, 23.136], [1.518, 7.271, 15.498], [10.148, 7.471, 18.938], [9.008, 2.424, 15.13], [7.252, 7.464, 23.142], [3.478, 3.966, 24.537], [10.024, 5.714, 24.897], [8.728, 3.964, 24.525], [2.078, 6.852, 18.448], [3.442, 5.012, 19.82], [4.775, 5.717, 24.912], [0.558, 8.757, 21.168], [2.332, 5.717, 24.957], [4.988, 3.969, 20.664], [10.277, 3.596, 20.14], [8.551, 5.562, 21.388], [4.777, 9.219, 24.906], [6.138, 5.714, 23.433], [0.671, 4.802, 17.384], [3.014, 7.478, 15.132], [0.112, 9.756, 17.128], [5.024, 4.738, 14.535], [1.193, 2.051, 21.324], [6.959, 3.841, 18.089], [7.893, 4.095, 19.236], [0.55, 1.622, 14.359], [1.503, 2.865, 16.078], [7.767, 9.986, 12.35], [7.563, 2.139, 15.576], [5.511, 5.532, 12.651], [4.158, 4.734, 16.456], [7.471, 2.711, 17.204], [10.237, 2.411, 17.8], [9.678, 8.607, 16.673], [3.828, 7.497, 16.426], [0.386, 3.195, 13.069], [6.837, 6.183, 15.056], [0.316, 0.255, 16.054], [7.562, 6.297, 16.361], [3.223, 8.813, 14.362], [0.949, 3.288, 17.427], [7.194, 0.724, 15.667], [3.452, 6.339, 14.232], [7.916, 7.894, 20.145], [4.069, 3.514, 13.101], [2.605, 0.831, 14.208]]}, "structure_after_r2SCAN": {"cell_angstrom": [10.5, 10.5, 30.0], "elements": "Si Si O O Si O Si O Si Si O O O O O O Si O O Si O O Si O O O O O Si O O O O Si O O Si Si O O Si O Si Si O O Si Si O O O O O O Si O O O O O O O Si O O Si O Si Si O O Si O O O Hf Hf O Hf Hf O Hf Hf O O O O O O Hf O O O O O O O O O Hf Hf O O O Hf Hf O O O Hf O O O O Hf O Hf O O Hf Hf O Hf Hf Hf Hf O O O O O Hf O Hf O O O O O Hf O O O Hf O P P Pa O P O Pa O O P O O O O O O O O O P O P O O O O O", "tags": "1010111100011110001000011011000000011001111000111010100111000110000100011122122211121221221112212221211211121222212111221211212111222211212111221111111111111111111111111111", "positions_angstrom": [[0.633, 4.055, 11.772], [3.743, 7.962, 6.079], [9.864, 8.064, 12.552], [6.683, 7.696, 7.974], [9.45, 6.685, 11.781], [1.272, 7.935, 9.361], [6.244, 9.632, 12.089], [2.716, 5.632, 9.119], [7.82, 4.75, 7.132], [2.595, 2.684, 7.408], [5.491, 1.182, 6.245], [4.044, 1.065, 10.294], [7.497, 7.282, 17.071], [2.818, 9.923, 11.943], [6.012, 9.982, 10.496], [7.615, 5.301, 8.65], [2.109, 6.927, 8.388], [10.08, 1.79, 8.244], [6.119, 6.726, 10.361], [6.416, 6.373, 8.858], [4.412, 10.348, 8.207], [3.906, 3.559, 7.727], [4.159, 0.345, 6.671], [9.316, 5.769, 16.26], [5.942, 8.084, 12.467], [9.396, 4.462, 6.968], [5.794, 3.37, 18.565], [6.786, 2.905, 14.803], [6.806, 7.455, 6.362], [1.114, 6.364, 7.256], [6.284, 1.548, 8.741], [2.072, 2.208, 8.844], [2.573, 7.153, 5.226], [4.028, 4.717, 8.848], [5.128, 5.672, 8.195], [0.161, 3.154, 10.469], [10.156, 8.209, 9.478], [6.64, 1.864, 7.176], [7.368, 5.939, 6.106], [2.158, 4.587, 11.678], [2.624, 0.722, 10.988], [10.308, 5.386, 12.081], [9.411, 9.563, 12.042], [9.496, 8.738, 6.434], [3.752, 9.564, 5.778], [1.523, 3.654, 6.735], [3.564, 10.045, 13.402], [0.625, 1.934, 9.488], [4.263, 3.955, 10.302], [0.493, 5.216, 5.039], [7.962, 6.367, 12.225], [6.892, 3.44, 6.899], [2.494, 2.144, 11.755], [9.544, 8.254, 7.995], [1.056, 6.641, 5.664], [9.506, 6.912, 10.182], [9.672, 9.465, 10.411], [1.154, 0.585, 10.273], [3.296, 7.754, 7.643], [2.926, 1.389, 6.517], [8.011, 1.134, 6.778], [10.29, 0.17, 12.841], [3.39, 3.536, 11.632], [10.473, 7.84, 5.481], [5.292, 7.533, 5.746], [9.605, 1.288, 6.75], [10.063, 10.273, 6.369], [5.263, 0.466, 9.443], [0.107, 3.94, 6.031], [7.954, 8.522, 5.892], [10.096, 2.412, 5.642], [6.428, 6.65, 11.93], [1.169, 5.453, 21.193], [2.021, -0.036, 19.564], [2.243, 3.657, 23.041], [8.963, 0.156, 24.423], [8.517, 8.502, 18.297], [4.961, 7.162, 22.847], [3.716, 0.158, 24.432], [6.377, 1.908, 23.322], [10.126, 10.033, 18.267], [1.94, 8.409, 19.45], [1.997, 3.736, 20.474], [10.214, 3.66, 22.837], [7.111, 4.859, 17.141], [10.213, 0.159, 22.84], [5.012, 1.912, 24.799], [6.369, 8.987, 21.244], [4.962, 0.162, 22.845], [1.13, 5.408, 23.322], [2.115, 2.785, 18.572], [5.134, 10.377, 13.053], [6.715, 2.272, 21.16], [10.211, 7.16, 22.838], [2.242, 7.16, 23.042], [1.679, 8.928, 17.377], [10.26, 1.911, 24.797], [7.82, 8.909, 24.846], [7.82, 5.404, 24.852], [6.963, 0.248, 20.368], [6.377, 8.908, 23.324], [3.684, 2.495, 20.977], [3.634, 8.475, 20.524], [2.57, 1.909, 24.858], [9.933, 6.841, 20.794], [0.237, 1.261, 19.551], [5.98, 5.429, 21.219], [2.571, 8.909, 24.857], [8.955, 1.176, 20.405], [3.715, 7.159, 24.434], [7.492, 0.158, 23.031], [4.962, 3.666, 22.847], [2.242, 0.159, 23.044], [5.432, 6.845, 18.833], [1.129, 1.908, 23.326], [5.054, 0.513, 19.943], [0.668, 6.536, 16.999], [7.379, 10.011, 18.653], [10.261, 8.905, 24.797], [8.966, 7.155, 24.424], [8.785, 3.392, 21.018], [7.819, 1.906, 24.846], [3.41, 0.489, 20.924], [5.34, 7.372, 20.686], [1.128, 8.908, 23.326], [4.106, 5.846, 17.831], [7.492, 3.658, 23.032], [1.808, 6.996, 15.407], [10.492, 7.251, 18.829], [9.177, 2.15, 15.063], [7.489, 7.156, 23.039], [3.715, 3.658, 24.433], [10.261, 5.406, 24.794], [8.965, 3.656, 24.422], [2.36, 6.654, 18.288], [3.689, 4.76, 19.706], [5.012, 5.409, 24.809], [0.822, 8.494, 21.083], [2.569, 5.409, 24.853], [5.222, 3.684, 20.542], [10.524, 3.303, 20.07], [8.815, 5.294, 21.239], [5.014, 8.911, 24.803], [6.375, 5.406, 23.33], [0.894, 4.563, 17.357], [3.288, 7.299, 15.033], [0.347, 9.526, 16.957], [5.274, 4.539, 14.418], [1.434, 1.754, 21.231], [7.191, 3.545, 17.974], [8.143, 3.76, 19.113], [0.694, 1.499, 14.255], [1.683, 2.654, 15.993], [7.832, 9.902, 12.326], [7.717, 1.865, 15.462], [5.708, 5.392, 12.584], [4.401, 4.57, 16.32], [7.645, 2.391, 17.091], [10.452, 2.166, 17.723], [9.931, 8.344, 16.545], [4.117, 7.33, 16.317], [0.408, 3.169, 13.111], [7.077, 5.947, 14.979], [0.435, 0.037, 15.878], [7.826, 6.028, 16.274], [3.383, 8.654, 14.28], [1.158, 3.049, 17.359], [7.314, 0.462, 15.487], [3.769, 6.202, 14.109], [8.322, 7.782, 20.085], [4.204, 3.401, 13.02], [2.702, 0.657, 14.192]]}, "run_times": ["melt and quench of 2 cells with the learned potential PET-MAD, 64 runs (172 atoms): 2,131 to 17,304 s each on 4 vCPUs (AMD EPYC, Intel Xeon).", "r²SCAN relaxation, 128 runs (172 atoms): 285 to 2,963 s each on 16 vCPUs (AMD EPYC, Intel Xeon).", "HSE06 single point, 4 runs (172 atoms): 396 to 627 s each on 16 vCPUs (AMD EPYC)."]}